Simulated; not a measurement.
{"formula": "Ca(SH)2", "space_group": "P-3m1", "property": "effective masses", "method": {"name": "r²SCAN+rVV10 without spin–orbit coupling or phonons, as the bare bands' conductivity masses, averaged over each edge's carriers at 300 K", "program": "The DFT code and BoltzTraP2 26.3.1", "known_error": "In our tests against HSE06 with spin–orbit coupling, r²SCAN's mean masses were 8% off for the electrons of 12 semiconductors and 13% off for the holes of nine, which were mostly too light."}, "notes": ["A carrier's mass is the harmonic mean over directions.", "The distance to the next band is the least at one k-point, among the states within 0.1 eV of the edge.", "The remaining notes are on the crystal's structure and ground state.", "The gap in r²SCAN+rVV10 is typically 20 to 30% too narrow, by our tests."], "values": {"electron_mass_mₑ": 0.66, "electron_masses_by_direction_mₑ": {"in the ab plane": 0.59, "along c": 0.83}, "electron_density_of_states_mass_mₑ": 1.6, "effective_density_of_conduction_states_at_300_K_per_cm3": 5e+19, "conduction_bottom_at": "M", "distance_to_the_next_conduction_band_eV": 1.76, "hole_mass_mₑ": 1.3, "hole_masses_by_direction_mₑ": {"in the ab plane": 1.0, "along c": 2.6}, "hole_density_of_states_mass_mₑ": 2.7, "effective_density_of_valence_states_at_300_K_per_cm3": 1.1e+20, "valence_top_at": "Γ", "distance_to_the_next_valence_band_eV": 0.0}, "structure": {"cell": {"a": 4.339, "c": 5.82}, "sites": [["Ca", "1a", 0, 0, 0], ["H", "2d", "1/3", "2/3", 0.4609], ["S", "2d", "1/3", "2/3", 0.2301]], "relaxed_in": "r²SCAN+rVV10", "starting_structure": "a calculated one, made by putting other elements into a structure from the Materials Project or the Crystallography Open Database and relaxing it with the learned potential PET-OMat"}, "ground_state": {"method": "r²SCAN+rVV10", "program": "dft", "energy_above_hull_meV_per_atom": 51, "magnetic_order": "none"}, "notes_on_the_results": {"notes": ["Two bands meet at the valence top, to within 5 meV."]}, "run_times": {"this_property": ["r²SCAN+rVV10 single point with band energies, 5 runs (5 atoms, 108 k-points): from 8 s (bands at 80 k-points) to 12 s (bands at 279 k-points) on 4 vCPUs (Intel Xeon), summing to 51 s.", "BoltzTraP2, band interpolation and Boltzmann transport (5 atoms, 3 bands, 568 irreducible k-points): 6 s on 4 vCPUs (AMD EPYC).", "Together these used 3.8 vCPU-minutes."]}}